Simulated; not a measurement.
{"subject": "Diffusion of Ir along the coincidence interface of Mo(110) with Ti-terminated TiN(111)", "series": ["Solutes and the host's own atoms diffusing along the coincidence interface of Mo(110) with Ti-terminated TiN(111), in which the moving element changes", "Diffusion of Ir along interfaces of Mo (bcc), in which the liner or cap changes"], "method": "Plane-wave PAW r²SCAN, at a cutoff of 570 eV, with no spin–orbit coupling, zero-point energy, tunnelling or entropy. The periodic cell has 175 sites and one defect, 7.7 Å from its images. Its size is fixed, as are the atoms at its second interface, 13.5 Å away through the Mo and 9.6 Å on the other side. The perfect crystal's cell has 128 sites, and meshes that are about as dense. A learned potential proposed the defect's forms and the hops between them, some of several atoms at once, from 4.5 Å into the Mo, where heights are negative, to 1.0 Å beyond the interface. The guest wasn't tried on the sites of the TiN or inside that, where it may lie lower. An optimiser of ours then relaxed on r²SCAN's forces the forms that might be lowest, and the forms and saddles of the lowest routes, aiming at 0.03 eV/Å, on 4 k-points and with a Gaussian smearing of 0.25 eV. Those runs had no spin. It passed by those of the host's hops that the potential, corrected by the case's DFT results, put about 0.3 eV or more under their route's top. For some lesser hop it found only a path that stays under the route's top, and no saddle. Hops in which atoms pass from site to site in a ring round the cell were left out. Each relaxed hop was traced from end to end, in steps that move no atom by more than about 1 Å, so a short one may have no points but its ends and its top. No frequencies were calculated. Each energy is a single point on 24 k-points, with a search for lower electronic states, extrapolated from a smearing of 0.15 eV. There the program solves a few k-points and interpolates to the rest, and the search's trials take a coarser mesh. The other methods are such single points on r²SCAN's deciding structures, on 24 k-points, scaled to their own volume of Mo: PBEsol (480 eV, lengths × 0.9932) and RPBE (480 eV, lengths × 1.008). Lengths, charges and moments are r²SCAN's. A route is a chain of hops that carries Ir on without end, at least partly along the named direction, and its migration barrier is its highest point over that defect's lowest form. A guest and its vacancy or extra atom travel together, within about half the cell's width, so routes on which they part are left out. Each activation energy counts from the lowest state in its own cell, so where the interface binds the mover it can have a higher one than the crystal and still carry more. An activation energy adds the cost of forming that defect from the lowest state of Ir in the same cell, with the host's atoms taken from or given to the perfect crystal.", "known_errors": "In random cases without a gap, a second search, twice as hard and on another potential, changed the easiest direction's value by 0.03 eV on average (2% of the mean value), and by over 0.1 eV in 4 of 32, and the other direction's by 0.02 eV on average (1% of the mean value), and by over 0.1 eV in 3 of 32. In tests, mostly of metals' grain boundaries, a new search in a cell of about twice the area changed the easiest direction's value by 0.15 eV on average (8% of the mean value), and by over 0.1 eV in 7 of 12, and the other direction's by 0.13 eV on average (6% of the mean value), and by over 0.1 eV in 3 of 11. One ordered boundary or interface at 0 K isn't a real one, which is more disordered and has many routes.", "lab_check": "This sort missed its lab check, of activation energies along wires' interfaces. Differences between liners or caps were off by 0.39 eV, or 128% of their measured size. Real liners and caps are often amorphous, and ours are crystals.", "clean_interface": {"method": "r²SCAN", "surface_cells_of_wire_and_partner": [14, 13], "angle_between_their_shortest_lattice_vectors_deg": 0.8, "wire_strain_percent": 0, "partner_principal_strains_percent": [0.2, -2.7], "wire_thickness_A": 13.5, "partner_thickness_A": 9.7, "wire_atoms_in_a_full_layer": 14, "wire_atoms_added_at_the_interface": 0, "wires_outer_layers": [{"atoms": 14, "spacing_from_the_partners_first_layer_A": 2.35}], "pairs_across_the_interface": {"Mo-N": {"shortest_A": 3.59}, "Mo-Ti": {"shortest_A": 2.71, "within_3.77_A": {"pairs_per_nm2": 51.9, "mean_A": 3.07}}}, "work_of_separation_J_m2": 5.09, "work_of_parting_one_layer_within_the_wire_J_m2": 6.05, "found_by": "learned potentials' searches over translations and the number of the wire's atoms, with the lowest forms relaxed in r²SCAN. The orientation and termination were chosen, and the interface was kept sharp."}, "in_the_perfect_crystal": [{"defect": "Ir on a site", "searched": {"PET-MAD": {"starts": 5, "forms": 1}, "r²SCAN": {"forms": 1}}, "forms": [{"form": "A", "Ir": {"neighbours_A": {"Mo": [2.76, 2.76, 2.76, 2.76, 2.76, 2.76, 2.76, 2.76, 3.1, 3.11, 3.11, 3.11, 3.11, 3.11]}, "next_atom_beyond_those_A": 4.45, "Voronoi_volume_A3": 15.9, "from_the_nearest_Mo_site_A": 0.0, "Bader_charge_e": -1.39}, "over_the_lowest_form_eV": {"r²SCAN": 0.0}}], "lowest_form_over_the_lowest_state_of_Ir_here_eV": {"r²SCAN": 0.0, "PBEsol": 0.0, "RPBE": 0.0}}, {"defect": "Ir in place of Mo, with one Mo vacancy", "searched": {"PET-MAD": {"starts": 25, "forms": 5, "paths": 10}, "r²SCAN": {"forms": 2, "paths": 2, "further_tops_looked_at": 1}}, "forms": [{"form": "A", "Ir": {"neighbours_A": {"Mo": [2.73, 2.73, 2.73, 2.73, 2.75, 2.75, 2.75, 3.09, 3.09, 3.09, 3.13, 3.13, 3.13]}, "next_atom_beyond_those_A": 4.43, "Voronoi_volume_A3": 17.1, "from_the_nearest_Mo_site_A": 0.01, "Bader_charge_e": -1.34}, "emptiest_Mo_site_before_it_was_emptied": {"neighbours_A": {"Mo": [2.73, 2.73, 2.73, 2.73, 2.73, 2.73, 2.73, 2.73, 3.15, 3.15, 3.15, 3.15, 3.15, 3.15]}, "next_atom_beyond_those_A": 4.46, "Voronoi_volume_A3": 15.6}, "nearest_atom_to_that_site_now_A": 2.67, "Ir_to_that_A": 2.72, "over_the_lowest_form_eV": {"r²SCAN": 0.0}}, {"form": "B", "Ir": {"neighbours_A": {"Mo": [2.72, 2.72, 2.72, 2.72, 2.78, 2.78, 2.78, 2.78, 3.1, 3.11, 3.11, 3.11, 3.17]}, "next_atom_beyond_those_A": 4.39, "Voronoi_volume_A3": 16.1, "from_the_nearest_Mo_site_A": 0.04, "Bader_charge_e": -1.44}, "emptiest_Mo_site_before_it_was_emptied": {"neighbours_A": {"Mo": [2.73, 2.73, 2.73, 2.73, 2.73, 2.73, 2.73, 2.73, 3.15, 3.15, 3.15, 3.15, 3.15, 3.15]}, "next_atom_beyond_those_A": 4.46, "Voronoi_volume_A3": 15.6}, "nearest_atom_to_that_site_now_A": 2.71, "Ir_to_that_A": 3.11, "over_the_lowest_form_eV": {"r²SCAN": 0.31}}], "lowest_form_over_the_lowest_state_of_Ir_here_eV": {"r²SCAN": 2.52, "PBEsol": 2.48, "RPBE": 2.27}, "main_hops": [{"hop": 1, "between_forms": ["A", "A"], "atoms_that_move_A": [["Ir", 2.71]], "Ir_at_the_top": {"neighbours_A": {"Mo": [2.66, 2.66, 2.66, 2.66, 2.66, 2.66]}, "next_atom_beyond_those_A": 3.35, "Voronoi_volume_A3": 19.0, "Bader_charge_e": -1.11}, "top_over_its_two_ends_eV": {"r²SCAN": [1.16, 1.16]}, "top_over_the_lowest_form_eV": {"r²SCAN": 1.16}}, {"hop": 2, "between_forms": ["A", "B"], "atoms_that_move_A": [["Mo", 2.66]], "Mo_at_the_top": {"neighbours_A": {"Mo": [2.65, 2.65, 2.65, 2.65, 2.73], "Ir": [2.65]}, "next_atom_beyond_those_A": 3.26, "Voronoi_volume_A3": 19.2, "Bader_charge_e": 0.27}, "top_over_its_two_ends_eV": {"r²SCAN": [1.26, 0.95]}, "top_over_the_lowest_form_eV": {"r²SCAN": 1.26}}], "lowest_route_in_any_direction": {"hops_in_a_repeat": 5, "repeat_A": 2.74, "highest_hop": 2, "migration_barrier_eV": {"r²SCAN": 1.26, "PBEsol": 1.14, "RPBE": 1.09}}}, {"defect": "Ir as an interstitial, or on a site beside an interstitial Mo atom", "not_calculated": "The learned potential put this defect's forms, and any routes that it found, over 1 eV above another's."}], "at_the_interface": [{"defect": "Ir on a site", "searched": {"PET-MAD": {"starts": 44, "forms": 28}, "r²SCAN": {"forms": 9}}, "forms": [{"form": "A", "Ir": {"height_A": -1.11, "neighbours_A": {"Ti": [2.65, 2.86, 3.01], "Mo": [2.73, 2.76, 2.76, 2.79, 2.8, 2.81, 3.05, 3.09, 3.14, 3.15]}, "next_atom_beyond_those_A": 3.76, "Voronoi_volume_A3": 16.1, "from_the_nearest_Mo_site_A": 0.08, "Bader_charge_e": -1.75}, "over_the_lowest_form_eV": {"r²SCAN": 0.0}}, {"form": "B", "Ir": {"height_A": -1.13, "neighbours_A": {"Ti": [2.68, 2.86, 3.09], "Mo": [2.73, 2.76, 2.76, 2.76, 2.8, 2.81, 3.09, 3.13, 3.14, 3.16]}, "next_atom_beyond_those_A": 3.69, "Voronoi_volume_A3": 16.3, "from_the_nearest_Mo_site_A": 0.06, "Bader_charge_e": -1.72}, "over_the_lowest_form_eV": {"r²SCAN": 0.03}}, {"form": "C", "Ir": {"height_A": -1.18, "neighbours_A": {"Ti": [2.67, 2.98, 3.11], "Mo": [2.71, 2.72, 2.73, 2.73, 2.76, 2.81, 3.1, 3.12, 3.14, 3.19]}, "next_atom_beyond_those_A": 3.56, "Voronoi_volume_A3": 16.2, "from_the_nearest_Mo_site_A": 0.04, "Bader_charge_e": -1.67}, "over_the_lowest_form_eV": {"r²SCAN": 0.03}}], "lowest_form_over_the_lowest_state_of_Ir_here_eV": {"r²SCAN": 0.0, "PBEsol": 0.0, "RPBE": 0.0}}, {"defect": "Ir in place of Mo, with one Mo vacancy", "searched": {"PET-MAD": {"starts": 312, "forms": 285, "paths": 572}, "r²SCAN": {"forms": 36, "paths": 16, "further_tops_looked_at": 10}}, "forms": [{"form": "A", "Ir": {"height_A": -1.11, "neighbours_A": {"Ti": [2.6, 2.73], "Mo": [2.73, 2.74, 2.74, 2.78, 2.78]}, "next_atom_beyond_those_A": 3.12, "Voronoi_volume_A3": 17.3, "from_the_nearest_Mo_site_A": 0.08, "Bader_charge_e": -1.69}, "emptiest_Mo_site_before_it_was_emptied": {"height_A": -1.21, "neighbours_A": {"Mo": [2.68, 2.68, 2.69, 2.71, 2.74, 2.75, 3.12, 3.14, 3.19, 3.22], "Ti": [2.73, 3.05, 3.12]}, "next_atom_beyond_those_A": 3.61, "Voronoi_volume_A3": 16.2}, "nearest_atom_to_that_site_now_A": 2.57, "Ir_to_that_A": 2.78, "over_the_lowest_form_eV": {"r²SCAN": 0.0}}, {"form": "B", "Ir": {"height_A": -1.09, "neighbours_A": {"Ti": [2.63, 2.68], "Mo": [2.74, 2.76, 2.76, 2.77, 2.79]}, "next_atom_beyond_those_A": 3.12, "Voronoi_volume_A3": 17.4, "from_the_nearest_Mo_site_A": 0.1, "Bader_charge_e": -1.68}, "emptiest_Mo_site_before_it_was_emptied": {"height_A": -1.2, "neighbours_A": {"Mo": [2.66, 2.69, 2.71, 2.71, 2.73, 2.75, 3.13, 3.14, 3.15, 3.22], "Ti": [2.72, 3.0, 3.15]}, "next_atom_beyond_those_A": 3.6, "Voronoi_volume_A3": 16.1}, "nearest_atom_to_that_site_now_A": 2.55, "Ir_to_that_A": 2.75, "over_the_lowest_form_eV": {"r²SCAN": 0.02}}, {"form": "C", "Ir": {"height_A": -1.12, "neighbours_A": {"Ti": [2.59, 2.81, 3.13], "Mo": [2.72, 2.73, 2.73, 2.77, 2.78, 3.1, 3.12, 3.14, 3.16]}, "next_atom_beyond_those_A": 3.63, "Voronoi_volume_A3": 17.1, "from_the_nearest_Mo_site_A": 0.08, "Bader_charge_e": -1.71}, "emptiest_Mo_site_before_it_was_emptied": {"height_A": -1.19, "neighbours_A": {"Mo": [2.68, 2.7, 2.72, 2.73, 2.74, 2.76, 3.12, 3.15, 3.2, 3.22], "Ti": [2.74, 2.94, 3.27]}, "next_atom_beyond_those_A": 3.61, "Voronoi_volume_A3": 16.4}, "nearest_atom_to_that_site_now_A": 2.57, "Ir_to_that_A": 2.8, "over_the_lowest_form_eV": {"r²SCAN": 0.05}}, {"form": "D", "Ir": {"height_A": -1.1, "neighbours_A": {"Ti": [2.65, 2.68], "Mo": [2.73, 2.74, 2.77, 2.77, 2.78]}, "next_atom_beyond_those_A": 3.11, "Voronoi_volume_A3": 17.4, "from_the_nearest_Mo_site_A": 0.15, "Bader_charge_e": -1.67}, "emptiest_Mo_site_before_it_was_emptied": {"height_A": -1.18, "neighbours_A": {"Mo": [2.67, 2.71, 2.72, 2.72, 2.74, 2.76, 3.12, 3.13, 3.16, 3.19], "Ti": [2.71, 2.9, 3.24]}, "next_atom_beyond_those_A": 3.59, "Voronoi_volume_A3": 16.1}, "nearest_atom_to_that_site_now_A": 2.53, "Ir_to_that_A": 2.7, "over_the_lowest_form_eV": {"r²SCAN": 0.12}}, {"form": "E", "Ir": {"height_A": -1.12, "neighbours_A": {"Ti": [2.59, 2.84, 3.21], "Mo": [2.71, 2.73, 2.75, 2.77, 2.78, 3.06, 3.06, 3.08, 3.16]}, "next_atom_beyond_those_A": 3.52, "Voronoi_volume_A3": 17.5, "from_the_nearest_Mo_site_A": 0.08, "Bader_charge_e": -1.69}, "emptiest_Mo_site_before_it_was_emptied": {"height_A": -1.19, "neighbours_A": {"Mo": [2.68, 2.7, 2.72, 2.73, 2.74, 2.76, 3.12, 3.15, 3.2, 3.22], "Ti": [2.74, 2.94, 3.27]}, "next_atom_beyond_those_A": 3.61, "Voronoi_volume_A3": 16.4}, "nearest_atom_to_that_site_now_A": 2.47, "Ir_to_that_A": 2.71, "over_the_lowest_form_eV": {"r²SCAN": 0.2}}, {"form": "F", "Ir": {"height_A": -1.19, "neighbours_A": {"Mo": [2.67, 2.69, 2.71, 2.73, 2.79, 2.84, 3.14, 3.17, 3.19], "Ti": [2.72, 2.87, 3.33]}, "next_atom_beyond_those_A": 3.59, "Voronoi_volume_A3": 16.7, "from_the_nearest_Mo_site_A": 0.08, "Bader_charge_e": -1.73}, "emptiest_Mo_site_before_it_was_emptied": {"height_A": -3.4, "neighbours_A": {"Mo": [2.68, 2.71, 2.73, 2.73, 2.73, 2.73, 2.73, 2.76, 3.12, 3.13, 3.14, 3.14, 3.15, 3.16]}, "next_atom_beyond_those_A": 4.39, "Voronoi_volume_A3": 15.6}, "nearest_atom_to_that_site_now_A": 2.68, "Ir_to_that_A": 3.07, "over_the_lowest_form_eV": {"r²SCAN": 0.52}}], "lowest_form_over_the_lowest_state_of_Ir_here_eV": {"r²SCAN": 2.47, "PBEsol": 2.49, "RPBE": 2.24}, "main_hops": [{"hop": 1, "between_forms": ["D", "E"], "atoms_that_move_A": [["Ir", 2.69]], "Ir_at_the_top": {"height_A": -1.05, "neighbours_A": {"Ti": [2.47, 2.98], "Mo": [2.61, 2.66, 2.71, 2.79, 3.14]}, "next_atom_beyond_those_A": 3.21, "Voronoi_volume_A3": 19.1, "Bader_charge_e": -1.5}, "top_over_its_two_ends_eV": {"r²SCAN": [1.11, 1.03]}, "top_over_the_lowest_form_eV": {"r²SCAN": 1.23}}, {"hop": 2, "between_forms": ["one that isn't listed", "one that isn't listed"], "atoms_that_move_A": [["Mo", 2.59]], "Mo_at_the_top": {"height_A": -1.87, "neighbours_A": {"Mo": [2.61, 2.66, 2.69, 2.79, 2.82, 3.06, 3.12], "Ir": [2.66], "Ti": [3.17]}, "next_atom_beyond_those_A": 3.61, "Voronoi_volume_A3": 19.3, "Bader_charge_e": 0.13}, "top_over_the_lowest_form_eV": {"r²SCAN": 1.37}}, {"hop": 3, "between_forms": ["one that isn't listed", "one that isn't listed"], "atoms_that_move_A": [["Mo", 2.64]], "Mo_at_the_top": {"height_A": -1.15, "neighbours_A": {"Mo": [2.62, 2.67, 2.76], "Ti": [2.73, 2.75], "Ir": [2.75]}, "next_atom_beyond_those_A": 3.22, "Voronoi_volume_A3": 19.7, "Bader_charge_e": -0.22}, "top_over_the_lowest_form_eV": {"r²SCAN": 1.38}}, {"hop": 4, "between_forms": ["one that isn't listed", "one that isn't listed"], "atoms_that_move_A": [["Mo", 2.69]], "Mo_at_the_top": {"height_A": -2.53, "neighbours_A": {"Mo": [2.62, 2.65, 2.65, 2.7, 2.8], "Ir": [2.69]}, "next_atom_beyond_those_A": 3.12, "Voronoi_volume_A3": 19.2, "Bader_charge_e": 0.25}, "top_over_the_lowest_form_eV": {"r²SCAN": 1.39}}, {"hop": 5, "between_forms": ["F", "D"], "atoms_that_move_A": [["Mo", 2.68]], "Mo_at_the_top": {"height_A": -1.92, "neighbours_A": {"Mo": [2.61, 2.63, 2.71, 2.72, 2.8, 3.05, 3.08], "Ir": [2.7], "Ti": [3.14]}, "next_atom_beyond_those_A": 3.67, "Voronoi_volume_A3": 19.1, "Bader_charge_e": 0.11}, "top_over_its_two_ends_eV": {"r²SCAN": [0.89, 1.29]}, "top_over_the_lowest_form_eV": {"r²SCAN": 1.4}}], "lowest_route_along_[-111]": {"hops_in_a_repeat": 16, "repeat_A": {"[-111]": 7.28, "[1-12]": 2.57}, "highest_hop": 5, "migration_barrier_eV": {"r²SCAN": 1.4, "PBEsol": 1.25, "RPBE": 1.23}}, "lowest_route_along_[1-12]": {"hops_in_a_repeat": 16, "repeat_A": {"[-111]": 7.28, "[1-12]": 2.57}, "highest_hop": 5, "migration_barrier_eV": {"r²SCAN": 1.4, "PBEsol": 1.25, "RPBE": 1.23}}}, {"defect": "Ir as an interstitial, or on a site beside an interstitial Mo atom", "searched": {"PET-MAD": {"starts": 336, "forms": 124, "paths": 682}, "r²SCAN": {"forms": 29, "paths": 8, "further_tops_looked_at": 25}}, "forms": [{"form": "A", "Ir": {"height_A": -0.47, "neighbours_A": {"Mo": [2.34, 2.36, 2.5, 2.55], "Ti": [2.37, 2.4]}, "next_atom_beyond_those_A": 2.93, "Voronoi_volume_A3": 13.1, "from_the_nearest_Mo_site_A": 1.73, "Bader_charge_e": -1.87}, "over_the_lowest_form_eV": {"r²SCAN": 0.0}}, {"form": "B", "Ir": {"height_A": -0.48, "neighbours_A": {"Mo": [2.33, 2.38, 2.46, 2.58], "Ti": [2.37, 2.42]}, "next_atom_beyond_those_A": 2.92, "Voronoi_volume_A3": 13.2, "from_the_nearest_Mo_site_A": 1.59, "Bader_charge_e": -1.85}, "over_the_lowest_form_eV": {"r²SCAN": 0.02}}, {"form": "C", "Ir": {"height_A": -0.47, "neighbours_A": {"Mo": [2.33, 2.36, 2.51, 2.56], "Ti": [2.38, 2.39]}, "next_atom_beyond_those_A": 2.92, "Voronoi_volume_A3": 13.1, "from_the_nearest_Mo_site_A": 1.61, "Bader_charge_e": -1.87}, "over_the_lowest_form_eV": {"r²SCAN": 0.06}}, {"form": "D", "Ir": {"height_A": -0.86, "neighbours_A": {"Mo": [2.29, 2.36, 2.6, 2.78, 2.83], "Ti": [2.53, 2.68]}, "next_atom_beyond_those_A": 3.07, "Voronoi_volume_A3": 14.6, "from_the_nearest_Mo_site_A": 1.01, "Bader_charge_e": -1.7}, "Mo_atom_farthest_off_a_site": {"height_A": -1.26, "neighbours_A": {"Ir": [2.29], "Mo": [2.31, 2.51, 2.56]}, "next_atom_beyond_those_A": 2.83, "Voronoi_volume_A3": 14.8, "from_the_nearest_Mo_site_A": 1.3}, "Ir_to_that_A": 2.29, "host_atoms_well_off_their_sites": 1, "over_the_lowest_form_eV": {"r²SCAN": 0.26}}, {"form": "E", "Ir": {"height_A": -1.0, "neighbours_A": {"Mo": [2.32, 2.44, 2.56, 2.79, 2.82, 2.92], "Ti": [2.54, 2.95]}, "next_atom_beyond_those_A": 3.09, "Voronoi_volume_A3": 15.0, "from_the_nearest_Mo_site_A": 0.82, "Bader_charge_e": -1.65}, "Mo_atom_farthest_off_a_site": {"height_A": -1.1, "neighbours_A": {"Mo": [2.26, 2.47, 2.6], "Ir": [2.32], "Ti": [2.75]}, "next_atom_beyond_those_A": 2.88, "Voronoi_volume_A3": 14.6, "from_the_nearest_Mo_site_A": 1.37}, "Ir_to_that_A": 2.32, "host_atoms_well_off_their_sites": 2, "over_the_lowest_form_eV": {"r²SCAN": 0.44}}], "lowest_form_over_the_lowest_state_of_Ir_here_eV": {"r²SCAN": 3.99, "PBEsol": 4.09, "RPBE": 3.75}, "main_hops": [{"hop": 1, "between_forms": ["D", "E"], "atoms_that_move_A": [["Mo", 2.69], ["Ir", 1.73]], "Ir_at_the_top": {"height_A": -0.76, "neighbours_A": {"Mo": [2.35, 2.45, 2.72, 2.77, 2.85, 2.98], "Ti": [2.46, 2.63, 2.87]}, "next_atom_beyond_those_A": 3.29, "Voronoi_volume_A3": 14.9, "Bader_charge_e": -1.72}, "top_over_its_two_ends_eV": {"r²SCAN": [1.1, 0.93]}, "top_over_the_lowest_form_eV": {"r²SCAN": 1.36}}], "lowest_route_along_[-111]": {"hops_in_a_repeat": 13, "repeat_A": {"[-111]": 7.28, "[1-12]": 2.57}, "highest_hop": 1, "migration_barrier_eV": {"r²SCAN": 1.36, "PBEsol": 1.25, "RPBE": 1.26}}, "lowest_route_along_[1-12]": {"hops_in_a_repeat": 13, "repeat_A": {"[-111]": 7.28, "[1-12]": 2.57}, "highest_hop": 1, "migration_barrier_eV": {"r²SCAN": 1.36, "PBEsol": 1.25, "RPBE": 1.26}}}], "result": {"in the perfect crystal": {"carried_in_r²SCAN_by": "Ir in place of Mo, with one Mo vacancy", "activation_energy_eV": {"r²SCAN": 3.78, "PBEsol": 3.62, "RPBE": 3.36}}, "along [-111]": {"carried_in_r²SCAN_by": "Ir in place of Mo, with one Mo vacancy", "activation_energy_eV": {"r²SCAN": 3.88, "PBEsol": 3.75, "RPBE": 3.47}}, "along [1-12]": {"carried_in_r²SCAN_by": "Ir in place of Mo, with one Mo vacancy", "activation_energy_eV": {"r²SCAN": 3.88, "PBEsol": 3.75, "RPBE": 3.47}}, "segregation_energy_eV_negative_if_bound": {"r²SCAN": -0.93, "PBEsol": -0.87, "RPBE": -0.86}, "easiest_top_over_the_lowest_state_in_the_perfect_crystal_eV": {"r²SCAN": 2.95, "PBEsol": 2.88, "RPBE": 2.62}, "easiest_direction_less_the_perfect_crystal_eV": {"r²SCAN": 0.1, "PBEsol": 0.13, "RPBE": 0.11}, "agreement": "The methods agree on the sign. In r²SCAN, PBEsol and RPBE the activation energy is higher along the interface. They span 0.03 eV, or 23% of the largest.", "with_the_segregation_energy_counted": {"about": "That difference plus the segregation energy is the change in the activation energy of the flux of Ir, while it's dilute and in equilibrium with the perfect crystal. A strongly bound one soon fills its sites, and then gains less.", "easiest_direction_less_the_perfect_crystal_eV": {"r²SCAN": -0.83, "PBEsol": -0.74, "RPBE": -0.75}, "agreement": "The methods agree on the sign. In r²SCAN, PBEsol and RPBE that flux has a lower activation energy along the interface. They span 0.09 eV, or 11% of the largest."}, "log10_rates": {"about": "The common logarithm of (kT/h) exp(−E/kT), per second, with that activation energy as E. The prefactor is assumed, and entropies and correlation are left out, so it may be off by a few powers of ten.", "at_100_C": {"easiest direction": {"r²SCAN": -39.5, "PBEsol": -37.8, "RPBE": -34.0, "spread": 5.5}, "perfect crystal": {"r²SCAN": -38.2, "PBEsol": -36.0, "RPBE": -32.5, "spread": 5.7}}, "at_400_C": {"easiest direction": {"r²SCAN": -15.9, "PBEsol": -14.9, "RPBE": -12.8, "spread": 3.1}, "perfect crystal": {"r²SCAN": -15.2, "PBEsol": -14.0, "RPBE": -12.0, "spread": 3.2}}}}, "structures": {"of": "Ir in place of Mo, with one Mo vacancy, at the interface, relaxed in r²SCAN", "cell_A": [[7.2762, 2.5725, 0.0], [-1.819, 12.8626, 0.0], [1.4082, 1.3979, 23.1221]], "interface_at_z_A": 11.56, "symbols": "N N N N N N N N N N N N N Ti Ti Ti Ti Ti Ti Ti Ti Ti Ti Ti Ti Ti Mo Mo Mo Mo Mo Mo Mo Mo Mo Mo Mo Mo Mo Mo Ti Ti Ti Ti Ti Ti Ti Ti Ti Ti Ti Ti Ti N N N N N N N N N N N N N Ti Ti Ti Ti Ti Ti Ti Ti Ti Ti Ti Ti Ti N N N N N N N N N N N N N Ti Ti Ti Ti Ti Ti Ti Ti Ti Ti Ti Ti Ti Mo Mo Mo Mo Mo Mo Mo Mo Mo Mo Mo Mo Mo Mo Mo Mo Mo Mo Mo Mo Mo Mo Mo Mo Mo Mo Mo Mo Mo Mo Mo Mo Mo Mo Mo Mo Mo Mo Mo Mo Mo Mo Mo Mo Mo Mo Mo Mo Mo Mo Mo Mo Mo Mo Mo Mo Mo Mo Mo Mo Mo Mo Mo Mo Mo Mo Mo Mo Ir", "lowest_form_A": [[0.02, 13.75, 18.85], [1.5, 11.16, 18.86], [6.19, 3.46, 18.85], [5.85, 13.73, 18.86], [7.36, 11.15, 18.87], [1.68, 6.02, 18.86], [2.94, 13.74, 18.85], [4.42, 11.15, 18.86], [5.99, 8.58, 18.86], [7.6, 6.03, 18.85], [3.03, 8.58, 18.87], [4.64, 6.02, 18.85], [3.26, 3.46, 18.85], [1.85, 2.61, 20.04], [1.47, 12.88, 20.05], [6.18, 5.19, 20.03], [5.85, 15.46, 20.05], [-0.0, 10.3, 20.05], [1.55, 7.74, 20.03], [4.77, 2.6, 20.05], [4.37, 12.88, 20.05], [5.86, 10.31, 20.04], [7.5, 7.76, 20.02], [2.92, 10.3, 20.05], [4.52, 7.74, 20.02], [3.21, 5.19, 20.02], [-0.44, 14.19, 22.39], [3.23, 3.9, 22.43], [2.43, 6.52, 22.39], [1.53, 9.12, 22.4], [0.56, 11.66, 22.37], [5.93, 3.9, 22.41], [5.13, 6.5, 22.4], [4.26, 9.12, 22.4], [3.32, 11.68, 22.38], [2.31, 14.2, 22.38], [7.82, 6.48, 22.42], [6.98, 9.1, 22.39], [6.07, 11.69, 22.39], [5.07, 14.22, 22.37], [4.4, 12.9, 12.78], [6.0, 10.32, 12.76], [1.4, 12.89, 12.71], [3.0, 10.3, 12.57], [4.66, 7.75, 12.71], [6.18, 5.18, 12.72], [0.04, 10.3, 12.75], [1.69, 7.75, 12.76], [3.27, 5.17, 12.72], [4.7, 2.59, 12.72], [0.34, 5.18, 12.73], [1.8, 2.6, 12.72], [5.79, 15.46, 12.74], [2.94, 12.03, 13.85], [4.52, 9.48, 13.87], [0.01, 12.03, 13.93], [1.59, 9.48, 13.89], [3.18, 6.91, 13.9], [4.7, 4.32, 13.92], [5.9, 12.03, 13.94], [0.22, 6.9, 13.91], [1.77, 4.33, 13.92], [3.25, 1.74, 13.92], [6.12, 6.91, 13.9], [7.61, 4.32, 13.93], [4.36, 14.6, 13.94], [2.91, 13.74, 15.12], [4.44, 11.18, 15.1], [-0.02, 13.75, 15.12], [1.53, 11.18, 15.1], [3.09, 8.62, 15.11], [4.64, 6.05, 15.12], [5.85, 13.74, 15.14], [0.14, 8.61, 15.13], [1.7, 6.05, 15.13], [3.22, 3.46, 15.12], [6.04, 8.62, 15.12], [7.57, 6.04, 15.12], [6.15, 3.46, 15.13], [1.48, 12.88, 16.39], [3.01, 10.31, 16.38], [5.83, 15.46, 16.39], [0.07, 10.32, 16.39], [1.63, 7.75, 16.38], [3.2, 5.17, 16.38], [4.41, 12.88, 16.39], [5.95, 10.32, 16.38], [7.53, 7.75, 16.38], [1.79, 2.6, 16.38], [4.58, 7.75, 16.37], [6.13, 5.18, 16.38], [4.72, 2.6, 16.39], [1.47, 14.6, 17.65], [2.98, 12.02, 17.64], [7.63, 4.32, 17.65], [0.05, 12.02, 17.65], [1.56, 9.44, 17.64], [3.12, 6.88, 17.64], [4.4, 14.6, 17.65], [5.9, 12.01, 17.65], [7.45, 9.44, 17.64], [1.75, 4.31, 17.64], [4.5, 9.44, 17.63], [6.07, 6.88, 17.64], [4.69, 4.32, 17.65], [4.6, 14.1, 1.48], [0.95, 1.24, 1.5], [0.06, 3.82, 1.53], [6.44, 8.96, 1.5], [5.52, 11.54, 1.47], [1.87, 14.1, 1.49], [2.78, 3.82, 1.53], [1.9, 6.39, 1.52], [0.98, 8.97, 1.48], [0.05, 11.54, 1.47], [5.5, 3.81, 1.51], [4.61, 6.39, 1.53], [3.71, 8.97, 1.49], [2.78, 11.54, 1.47], [3.7, 12.82, 3.72], [5.51, 15.39, 3.72], [6.43, 5.1, 3.74], [5.51, 7.68, 3.73], [4.61, 10.25, 3.72], [0.96, 12.81, 3.72], [1.88, 2.52, 3.74], [0.96, 5.1, 3.74], [0.06, 7.67, 3.72], [-0.85, 10.24, 3.72], [4.61, 2.52, 3.74], [3.7, 5.1, 3.74], [2.78, 7.68, 3.73], [1.88, 10.25, 3.72], [2.79, 11.52, 5.97], [4.61, 14.09, 5.97], [5.52, 3.81, 5.98], [4.6, 6.39, 5.98], [3.7, 8.96, 5.96], [0.07, 11.52, 5.97], [0.98, 1.23, 5.98], [0.05, 3.81, 5.98], [6.42, 8.97, 5.97], [5.52, 11.53, 5.94], [1.88, 14.1, 5.97], [2.79, 3.81, 5.98], [1.87, 6.38, 5.96], [0.97, 8.96, 5.97], [1.9, 10.23, 8.22], [3.73, 12.81, 8.18], [4.63, 2.51, 8.22], [3.69, 5.09, 8.21], [2.76, 7.67, 8.18], [-0.84, 10.24, 8.18], [5.54, 15.39, 8.2], [6.43, 5.09, 8.2], [5.49, 7.67, 8.19], [4.56, 10.25, 8.2], [1.02, 12.8, 8.21], [1.89, 2.52, 8.21], [0.96, 5.09, 8.2], [0.03, 7.67, 8.18], [0.86, 8.95, 10.39], [1.99, 14.09, 10.38], [2.78, 3.8, 10.41], [1.83, 6.37, 10.39], [5.43, 11.52, 10.38], [4.71, 14.11, 10.41], [5.55, 3.81, 10.42], [4.54, 6.33, 10.37], [0.17, 11.56, 10.38], [1.04, 1.24, 10.41], [7.3, 6.37, 10.4], [6.37, 8.94, 10.39], [3.64, 8.92, 10.46]], "top_of_the_easiest_route_A": [[0.02, 13.75, 18.85], [1.5, 11.16, 18.86], [6.19, 3.46, 18.85], [5.85, 13.73, 18.86], [7.36, 11.15, 18.87], [1.68, 6.02, 18.86], [2.94, 13.74, 18.85], [4.42, 11.15, 18.86], [5.99, 8.58, 18.86], [7.6, 6.03, 18.85], [3.03, 8.58, 18.87], [4.64, 6.02, 18.85], [3.26, 3.46, 18.85], [1.85, 2.61, 20.04], [1.47, 12.88, 20.05], [6.18, 5.19, 20.03], [5.85, 15.46, 20.05], [-0.0, 10.3, 20.05], [1.55, 7.74, 20.03], [4.77, 2.6, 20.05], [4.37, 12.88, 20.05], [5.86, 10.31, 20.04], [7.5, 7.76, 20.02], [2.92, 10.3, 20.05], [4.52, 7.74, 20.02], [3.21, 5.19, 20.02], [-0.44, 14.19, 22.39], [3.23, 3.9, 22.43], [2.43, 6.52, 22.39], [1.53, 9.12, 22.4], [0.56, 11.66, 22.37], [5.93, 3.9, 22.41], [5.13, 6.5, 22.4], [4.26, 9.12, 22.4], [3.32, 11.68, 22.38], [2.31, 14.2, 22.38], [7.82, 6.48, 22.42], [6.98, 9.1, 22.39], [6.07, 11.69, 22.39], [5.07, 14.22, 22.37], [4.42, 12.85, 12.65], [6.05, 10.3, 12.74], [1.46, 12.85, 12.75], [3.07, 10.28, 12.76], [4.7, 7.73, 12.73], [6.18, 5.14, 12.7], [0.12, 10.28, 12.77], [1.75, 7.74, 12.75], [3.27, 5.16, 12.72], [4.68, 2.58, 12.7], [0.36, 5.17, 12.73], [1.8, 2.58, 12.72], [5.81, 15.44, 12.72], [3.0, 12.02, 13.9], [4.58, 9.46, 13.91], [0.04, 12.01, 13.93], [1.62, 9.45, 13.93], [3.2, 6.89, 13.91], [4.7, 4.3, 13.91], [5.93, 12.02, 13.9], [0.26, 6.89, 13.91], [1.78, 4.31, 13.92], [3.27, 1.72, 13.92], [6.14, 6.88, 13.91], [7.63, 4.29, 13.91], [4.37, 14.58, 13.86], [2.95, 13.74, 15.1], [4.49, 11.17, 15.12], [0.0, 13.73, 15.12], [1.55, 11.17, 15.13], [3.11, 8.6, 15.14], [4.66, 6.02, 15.12], [5.87, 13.74, 15.11], [0.17, 8.6, 15.14], [1.72, 6.03, 15.13], [3.24, 3.45, 15.12], [6.05, 8.6, 15.14], [7.58, 6.02, 15.12], [6.16, 3.44, 15.1], [1.49, 12.88, 16.39], [3.03, 10.31, 16.39], [5.84, 15.45, 16.38], [0.08, 10.31, 16.39], [1.65, 7.74, 16.39], [3.21, 5.16, 16.38], [4.42, 12.88, 16.38], [5.97, 10.31, 16.39], [7.54, 7.73, 16.38], [1.8, 2.59, 16.38], [4.6, 7.73, 16.38], [6.14, 5.16, 16.38], [4.73, 2.59, 16.38], [1.48, 14.6, 17.65], [2.98, 12.02, 17.65], [7.63, 4.31, 17.65], [0.05, 12.02, 17.65], [1.57, 9.44, 17.64], [3.13, 6.87, 17.64], [4.4, 14.6, 17.65], [5.91, 12.01, 17.64], [7.45, 9.44, 17.64], [1.75, 4.31, 17.65], [4.51, 9.44, 17.64], [6.08, 6.88, 17.64], [4.7, 4.31, 17.65], [4.58, 14.11, 1.48], [0.94, 1.25, 1.5], [0.04, 3.83, 1.53], [6.42, 8.97, 1.5], [5.5, 11.55, 1.48], [1.85, 14.11, 1.49], [2.76, 3.82, 1.52], [1.87, 6.4, 1.52], [0.96, 8.98, 1.48], [0.03, 11.54, 1.48], [5.48, 3.82, 1.51], [4.59, 6.4, 1.53], [3.69, 8.98, 1.49], [2.77, 11.55, 1.48], [3.67, 12.84, 3.72], [5.48, 15.4, 3.74], [6.4, 5.12, 3.74], [5.48, 7.7, 3.73], [4.58, 10.27, 3.72], [0.93, 12.83, 3.72], [1.85, 2.54, 3.73], [0.93, 5.13, 3.74], [0.02, 7.7, 3.73], [-0.88, 10.27, 3.72], [4.57, 2.54, 3.73], [3.66, 5.12, 3.74], [2.75, 7.7, 3.73], [1.85, 10.27, 3.72], [2.74, 11.55, 5.95], [4.55, 14.11, 6.0], [5.47, 3.84, 5.96], [4.55, 6.41, 5.96], [3.64, 8.99, 5.96], [0.02, 11.56, 5.94], [0.93, 1.26, 5.96], [0.0, 3.84, 5.97], [6.36, 8.99, 5.98], [5.44, 11.57, 5.98], [1.85, 14.11, 5.98], [2.73, 3.84, 5.96], [1.82, 6.42, 5.97], [0.9, 8.99, 5.96], [1.82, 10.28, 8.16], [4.54, 2.58, 8.18], [3.63, 5.13, 8.19], [2.71, 7.72, 8.19], [-0.92, 10.28, 8.19], [5.51, 15.46, 8.12], [6.36, 5.12, 8.19], [5.43, 7.71, 8.19], [4.5, 10.36, 8.19], [0.98, 12.83, 8.18], [1.82, 2.56, 8.19], [0.89, 5.12, 8.19], [-0.04, 7.71, 8.2], [0.88, 8.99, 10.41], [2.58, 11.59, 10.38], [1.78, 14.14, 10.4], [2.69, 3.81, 10.4], [1.74, 6.37, 10.38], [4.24, 13.73, 9.64], [5.46, 3.8, 10.37], [4.47, 6.36, 10.39], [3.59, 8.97, 10.39], [-0.1, 11.51, 10.37], [0.91, 1.22, 10.38], [7.23, 6.37, 10.4], [6.31, 8.88, 10.38], [5.42, 11.45, 10.5]]}, "run_times": ["search for forms and paths on the learned potential PET-MAD, 24 runs (127 to 176 atoms): 1 to 1,367 s each on 8 vCPUs (AMD EPYC 9755).", "search for forms and paths on the learned potential PET-MAD, 2 runs (174 to 176 atoms): 2,619 to 7,823 s each on 16 vCPUs (AMD EPYC 9755, Intel Xeon Platinum 8488C).", "force constants on the learned potential PET-MAD, from which DFT's optimiser starts, 29 runs (174 to 176 atoms): 51 to 337 s each on 8 vCPUs (AMD EPYC 9755).", "r²SCAN relaxations of forms, paths and saddles in the DFT code, 33 runs (174 to 176 atoms): 20 to 361 s each on one H100.", "r²SCAN single point, with a search for lower electronic states, in the DFT code, 26 runs (127 to 176 atoms): 46 to 76 s each on one H100.", "PBEsol stresses of the perfect crystal, for its lattice, in the DFT code (1 atoms): 5 s on 16 vCPUs (AMD EPYC).", "PBEsol single point, with a search for lower electronic states, in the DFT code, 12 runs (127 to 176 atoms): 28 to 44 s each on one H100.", "RPBE stresses of the perfect crystal, for its lattice, in the DFT code (1 atoms): 4 s on 16 vCPUs (AMD EPYC).", "RPBE single point, with a search for lower electronic states, in the DFT code, 12 runs (127 to 176 atoms): 19 to 45 s each on one H100.", "PBEsol single point, with a search for lower electronic states, in the DFT code (175 atoms): 27 s on one H200.", "RPBE single point, with a search for lower electronic states, in the DFT code (175 atoms): 27 s on one H200.", "r²SCAN relaxations of forms, paths and saddles in the DFT code, 6 runs (127 to 128 atoms): 240 to 990 s each on 16 vCPUs (AMD EPYC 9755, Intel Xeon 6975P-C).", "r²SCAN single point, with a search for lower electronic states, in the DFT code (128 atoms): 310 s on 16 vCPUs (AMD EPYC).", "PBEsol single point, with a search for lower electronic states, in the DFT code (128 atoms): 217 s on 16 vCPUs (AMD EPYC).", "RPBE single point, with a search for lower electronic states, in the DFT code (128 atoms): 160 s on 16 vCPUs (AMD EPYC)."]}